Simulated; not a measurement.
{"formula": "WSe2", "space_group": "P6_3/mmc", "property": "shifts of the vibrations at Γ with pressure", "method": {"name": "harmonic modes at Γ, from force constants by displacements in r²SCAN+rVV10, in cells with 2% less and more volume, with the shape and atoms relaxed", "program": "The DFT code, with our own scripts for the modes and their slopes", "known_error": "In our tests on 14 insulators without moments, half of 62 measured slopes, all under 10 cm⁻¹ per GPa, were met within 0.4, and nine in ten within 1.1."}, "notes": ["A Grüneisen parameter is −d ln ν/d ln V, and a slope is that times the frequency over the bulk modulus, both at zero pressure and 0 K.", "Under 50 cm⁻¹ neither a Grüneisen parameter nor a slope counts as a value, since a small error in the forces can change them much.", "In our tests, two codes' Grüneisen parameters differed by up to 0.15 for lines above 170 cm⁻¹, and mostly by up to 0.4 for those from 90 to 150, and none under 90 was compared. For a line near 90 cm⁻¹ that pressure softens fast, they were −5.9 and −4.4.", "Polar modes are taken at their transverse frequencies.", "The values leave out spin–orbit coupling.", "The remaining notes are on the crystal's structure and ground state.", "The gap in r²SCAN+rVV10 is typically 20 to 30% too narrow, by our tests."], "structure": {"cell": {"a": 3.3, "c": 13.15}, "sites": [["W", "2c", "1/3", "2/3", 0.25], ["Se", "4f", "1/3", "2/3", 0.6233]], "relaxed_in": "r²SCAN+rVV10", "starting_structure": "a measured one from the Crystallography Open Database"}, "values": {"highest_mode_slope_cm-1_per_GPa": 2.2, "highest_mode_gruneisen_parameter": 0.28, "least_gruneisen_parameter_of_modes_from_50_cm-1": 0.16, "modes": [{"frequency_cm-1": 22, "symmetry": "E2g", "allowed_in": "Raman", "gruneisen_parameter": null, "slope_cm-1_per_GPa": null, "kinetic_energy_and_motion": "W 54%, Se 46%"}, {"frequency_cm-1": 37, "symmetry": "B1g", "allowed_in": "neither Raman nor infrared", "gruneisen_parameter": null, "slope_cm-1_per_GPa": null, "kinetic_energy_and_motion": "W 55%, Se 45%"}, {"frequency_cm-1": 174, "symmetry": "E2u", "allowed_in": "neither Raman nor infrared", "gruneisen_parameter": 0.2, "slope_cm-1_per_GPa": 0.9, "kinetic_energy_and_motion": "Se 100%"}, {"frequency_cm-1": 176, "symmetry": "E1g", "allowed_in": "Raman", "gruneisen_parameter": 0.31, "slope_cm-1_per_GPa": 1.4, "kinetic_energy_and_motion": "Se 100%"}, {"frequency_cm-1": 248, "symmetry": "E2g", "allowed_in": "Raman", "gruneisen_parameter": 0.2, "slope_cm-1_per_GPa": 1.3, "kinetic_energy_and_motion": "Se 54%, W 46%; stretches W–Se"}, {"frequency_cm-1": 248, "symmetry": "E1u", "allowed_in": "infrared", "gruneisen_parameter": 0.21, "slope_cm-1_per_GPa": 1.3, "kinetic_energy_and_motion": "Se 54%, W 46%; stretches W–Se"}, {"frequency_cm-1": 251, "symmetry": "B2u", "allowed_in": "neither Raman nor infrared", "gruneisen_parameter": 0.16, "slope_cm-1_per_GPa": 1.0, "kinetic_energy_and_motion": "Se 100%"}, {"frequency_cm-1": 255, "symmetry": "A1g", "allowed_in": "Raman", "gruneisen_parameter": 0.43, "slope_cm-1_per_GPa": 2.8, "kinetic_energy_and_motion": "Se 100%"}, {"frequency_cm-1": 308, "symmetry": "A2u", "allowed_in": "infrared", "gruneisen_parameter": 0.18, "slope_cm-1_per_GPa": 1.4, "kinetic_energy_and_motion": "Se 54%, W 46%; stretches W–Se"}, {"frequency_cm-1": 310, "symmetry": "B1g", "allowed_in": "neither Raman nor infrared", "gruneisen_parameter": 0.28, "slope_cm-1_per_GPa": 2.2, "kinetic_energy_and_motion": "Se 55%, W 45%; stretches W–Se"}], "bulk_modulus_GPa": 39, "percent_change_of_axes_for_1_percent_of_volume": {"a": 0.12, "c": 0.76}}, "measured": ["The measured highest Raman-active phonon that isn't an LO mode is about 310 cm⁻¹, by Raman scattering, on a bulk crystal (Luo et al., Physical Review B, 2013).", "A measured frequency includes anharmonicity, which a harmonic one leaves out, and a mode that the measurement doesn't see can lie higher.", "Measured: bulk modulus 72 GPa."], "ground_state": {"method": "r²SCAN+rVV10", "program": "dft", "energy_above_hull_meV_per_atom": 0, "magnetic_order": "none"}, "notes_on_the_results": {"notes": ["A separate calculation of its harmonic spectrum, by frozen waves, found no imaginary mode at its own wavevectors."]}, "run_times": {"this_property": ["r²SCAN+rVV10 relaxation in a fixed cell, 5 runs (6 atoms, 363 k-points): from 8 s (1 step) to 20 s (4 steps) on 4 vCPUs (AMD EPYC), summing to 68 s.", "r²SCAN+rVV10 finite-difference Γ-point phonons with their ground state, 3 runs (6 atoms, 128 k-points): 19 to 31 s each on 16 vCPUs (AMD EPYC), summing to 74 s.", "Together these used 24 vCPU-minutes."]}}